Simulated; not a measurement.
{"series": "Loss of X from PbX2 as a radical, in the gas", "what_changes": "the ligand X", "about": "These values are gathered from the members' own records, and the series may have further members that aren't given here. A pair of members is compared in the methods that have both. The methods disagree on it if two put it in opposite orders, each by more than any stated margin, and it's otherwise too close to tell if one is within that margin. Signs are counted likewise. A percentage is null where the mean size is within the margin. Agreement between methods doesn't show that they're right.", "quantities": [{"quantity": "the reaction's enthalpy at 298 K, in kJ/mol", "methods_and_checks": ["Single points, in Gaussian bases, on PBE0-D3(BJ) structures, with shared vibrational and spin–orbit terms. CCSD(T) is in a triple-zeta basis, with MP2's correction to quadruple zeta. A member may never have been made. The check that follows covers only the members that are marked as within it. On 36 measured main-group bond enthalpies (nearly all to H, halogens or alkyls, and none of them to Ga or In), ωB97M-V is off by a mean of 10 kJ/mol (3.1%), and passes the marks that were set beforehand."], "members": [{"member": "PbH2 (X = H)", "note": "It's within the check. PbH has a degenerate ground state, whose spin–orbit lowering (about 39 kJ/mol to first order) is treated only roughly, and may be missed in part or wholly. Every method shares that error.", "ωB97M-V": 209.8, "PBE0-D3(BJ)": 202.7, "r²SCAN-D4": 205.2, "ωB97M(2)": 208.1, "CCSD(T)": 210.3}, {"member": "PbMe2 (X = Me)", "note": "It's within the check. PbMe has a degenerate ground state, whose spin–orbit lowering (about 39 kJ/mol to first order) is treated only roughly, and may be missed in part or wholly. Every method shares that error.", "ωB97M-V": 179.7, "PBE0-D3(BJ)": 175.8, "r²SCAN-D4": 162.2, "ωB97M(2)": 182.6, "CCSD(T)": 179.1}, {"member": "PbEt2 (X = Et)", "note": "It's within the check.", "ωB97M-V": 161.5, "PBE0-D3(BJ)": 156.1, "r²SCAN-D4": 142.5, "ωB97M(2)": 166.5, "CCSD(T)": 165.2}, {"member": "PbF2 (X = F)", "note": "It's within the check. PbF has a degenerate ground state, whose spin–orbit lowering (about 39 kJ/mol to first order) is treated only roughly, and may be missed in part or wholly. Every method shares that error.", "ωB97M-V": 427.3, "PBE0-D3(BJ)": 419.8, "r²SCAN-D4": 434.8, "ωB97M(2)": 430.0, "CCSD(T)": 426.8}, {"member": "PbCl2 (X = Cl)", "note": "It's within the check. PbCl has a degenerate ground state, whose spin–orbit lowering (about 40 kJ/mol to first order) is treated only roughly, and may be missed in part or wholly. Every method shares that error.", "ωB97M-V": 323.9, "PBE0-D3(BJ)": 327.4, "r²SCAN-D4": 332.9, "ωB97M(2)": 323.6, "CCSD(T)": 319.2}, {"member": "PbBr2 (X = Br)", "note": "It's within the check. PbBr has a degenerate ground state, whose spin–orbit lowering (about 41 kJ/mol to first order) is treated only roughly, and may be missed in part or wholly. Every method shares that error.", "ωB97M-V": 263.6, "PBE0-D3(BJ)": 278.9, "r²SCAN-D4": 284.0, "ωB97M(2)": 275.1, "CCSD(T)": 273.2}, {"member": "PbI2 (X = I)", "note": "It's within the check. PbI has a degenerate ground state, whose spin–orbit lowering (about 41 kJ/mol to first order) is treated only roughly, and may be missed in part or wholly. Every method shares that error.", "ωB97M-V": 200.6, "PBE0-D3(BJ)": 221.1, "r²SCAN-D4": 220.3, "ωB97M(2)": 216.1, "CCSD(T)": 214.3}, {"member": "Pb(NH2)2 (X = NH2, amido)", "ωB97M-V": 254.5, "PBE0-D3(BJ)": 247.8, "r²SCAN-D4": 243.3, "ωB97M(2)": 259.6, "CCSD(T)": 252.9}, {"member": "Pb(NMe2)2 (X = NMe2, dimethylamido)", "ωB97M-V": 188.1, "PBE0-D3(BJ)": 181.2, "r²SCAN-D4": 174.4, "ωB97M(2)": 197.8, "CCSD(T)": 195.2}, {"member": "Pb(NEtMe)2 (X = NEtMe, ethylmethylamido)", "ωB97M-V": 186.4, "PBE0-D3(BJ)": 178.9, "r²SCAN-D4": 171.6, "ωB97M(2)": 197.7, "CCSD(T)": 196.1}, {"member": "Pb(NEt2)2 (X = NEt2, diethylamido)", "ωB97M-V": 179.7, "PBE0-D3(BJ)": 171.9, "r²SCAN-D4": 164.8, "ωB97M(2)": 190.8, "CCSD(T)": 189.8}, {"member": "Pb(OH)2 (X = OH, hydroxo)", "ωB97M-V": 326.5, "PBE0-D3(BJ)": 319.7, "r²SCAN-D4": 326.4, "ωB97M(2)": 334.3, "CCSD(T)": 329.8}, {"member": "Pb(OMe)2 (X = OMe, methoxo)", "ωB97M-V": 263.5, "PBE0-D3(BJ)": 254.2, "r²SCAN-D4": 256.8, "ωB97M(2)": 275.3, "CCSD(T)": 276.0}, {"member": "Pb(OEt)2 (X = OEt, ethoxo)", "ωB97M-V": 266.0, "PBE0-D3(BJ)": 255.9, "r²SCAN-D4": 258.6, "ωB97M(2)": 278.6, "CCSD(T)": 280.4}, {"member": "Pb(OiPr)2 (X = OiPr, isopropoxo)", "ωB97M-V": 275.1, "PBE0-D3(BJ)": 264.8, "r²SCAN-D4": 267.0, "ωB97M(2)": 287.0, "CCSD(T)": 287.7}, {"member": "Pb(OtBu)2 (X = OtBu, tert-butoxo)", "ωB97M-V": 273.1, "PBE0-D3(BJ)": 262.2, "r²SCAN-D4": 263.4, "ωB97M(2)": 284.9, "CCSD(T)": 286.2}], "agreement": {"margin": 4.0, "all methods": {"on_each_member's_sign": {"agree": 16, "disagree": 0}, "on_each_pair's_order": {"agree": 109, "disagree": 5, "too_close_to_tell": 6}}, "PBE0-D3(BJ) against ωB97M-V": {"on_each_member's_sign": {"agree": 16, "disagree": 0}, "on_each_pair's_order": {"agree": 109, "disagree": 3, "too_close_to_tell": 8}, "mean_difference": -3.81, "mean_absolute_difference_as_percent_of_the_mean_size": 3.5, "mean_absolute_difference_in_changes_between_members_as_percent_of_their_mean_size": 10.9}, "r²SCAN-D4 against ωB97M-V": {"on_each_member's_sign": {"agree": 16, "disagree": 0}, "on_each_pair's_order": {"agree": 110, "disagree": 3, "too_close_to_tell": 7}, "mean_difference": -4.44, "mean_absolute_difference_as_percent_of_the_mean_size": 4.6, "mean_absolute_difference_in_changes_between_members_as_percent_of_their_mean_size": 17.9}, "ωB97M(2) against ωB97M-V": {"on_each_member's_sign": {"agree": 16, "disagree": 0}, "on_each_pair's_order": {"agree": 112, "disagree": 1, "too_close_to_tell": 7}, "mean_difference": 8.04, "mean_absolute_difference_as_percent_of_the_mean_size": 3.3, "mean_absolute_difference_in_changes_between_members_as_percent_of_their_mean_size": 7.5}, "CCSD(T) against ωB97M-V": {"on_each_member's_sign": {"agree": 16, "disagree": 0}, "on_each_pair's_order": {"agree": 112, "disagree": 0, "too_close_to_tell": 8}, "mean_difference": 6.43, "mean_absolute_difference_as_percent_of_the_mean_size": 3.0, "mean_absolute_difference_in_changes_between_members_as_percent_of_their_mean_size": 9.5}}}, {"quantity": "the length of the bond that breaks, in Å", "methods_and_checks": ["Relaxed in PBE0-D3(BJ), in the DFT code. On 33 measured gas-phase bond lengths, PBE0-D3(BJ) is off by a mean of 0.009 Å (0.5%), and passes the marks that were set beforehand."], "members": [{"member": "PbH2 (X = H)", "PBE0-D3(BJ)": 1.84}, {"member": "PbMe2 (X = Me)", "PBE0-D3(BJ)": 2.278}, {"member": "PbEt2 (X = Et)", "PBE0-D3(BJ)": 2.288}, {"member": "PbF2 (X = F)", "PBE0-D3(BJ)": 2.036}, {"member": "PbCl2 (X = Cl)", "PBE0-D3(BJ)": 2.454}, {"member": "PbBr2 (X = Br)", "PBE0-D3(BJ)": 2.598}, {"member": "PbI2 (X = I)", "PBE0-D3(BJ)": 2.804}, {"member": "Pb(NH2)2 (X = NH2, amido)", "PBE0-D3(BJ)": 2.12}, {"member": "Pb(NMe2)2 (X = NMe2, dimethylamido)", "PBE0-D3(BJ)": 2.14}, {"member": "Pb(NEtMe)2 (X = NEtMe, ethylmethylamido)", "PBE0-D3(BJ)": 2.14}, {"member": "Pb(NEt2)2 (X = NEt2, diethylamido)", "PBE0-D3(BJ)": 2.158}, {"member": "Pb(OH)2 (X = OH, hydroxo)", "PBE0-D3(BJ)": 2.091}, {"member": "Pb(OMe)2 (X = OMe, methoxo)", "PBE0-D3(BJ)": 2.09}, {"member": "Pb(OEt)2 (X = OEt, ethoxo)", "PBE0-D3(BJ)": 2.091}, {"member": "Pb(OiPr)2 (X = OiPr, isopropoxo)", "PBE0-D3(BJ)": 2.09}, {"member": "Pb(OtBu)2 (X = OtBu, tert-butoxo)", "PBE0-D3(BJ)": 2.103}]}]}